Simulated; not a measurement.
{"formula": "Tl5LaSe4", "space_group": "C2/m", "property": "band gap", "method": {"name": "HSE06, without phonons or spin–orbit coupling, but for the values that name the coupling", "program": "dft", "known_error": "In our tests on 27 semiconductors to which it gave under 1 eV, HSE06 missed the measured gap by 0.2 eV on average."}, "notes": ["HSE06's band edges were sought on its k-mesh, at points where the ground state's bands lie at or near their edges, and where its own levels pointed to a narrower gap. So a place that symmetry doesn't fix is usually taken from those bands, and is only rough.", "The change that spin–orbit coupling makes to the gap is from HSE06 made self-consistent with it.", "In our tests on 16 gaps under 4 eV, HSE06 with the coupling was 0.2 eV narrower than measured on average, and it can be 1 eV narrower in an ionic crystal.", "Coordinates of k are in the reciprocal axes of the conventional cell."], "values": {"band_gap_eV": 0.8, "gap_type": "indirect", "valence_top_at": "zone-boundary point k = (1, 0, −0.5)", "conduction_bottom_at": "near k = (0.73, 0.41, −0.21)", "least_direct_gap_eV": 1.65, "least_direct_gap_at": "zone-boundary point k = (1, 0, −0.5)", "band_gap_with_spin_orbit_eV": 0.67, "least_direct_gap_with_spin_orbit_eV": 1.4}, "structure": {"cell": {"a": 18.867, "b": 4.41, "c": 8.484, "beta": 116.79}, "sites": [["Tl", "2a", 0, 0, 0], ["Tl", "4i", 0.2898, 0, 0.1829], ["Tl", "4i", 0.3511, 0, 0.7172], ["La", "2c", 0, 0, 0.5], ["Se", "4i", 0.1654, 0, 0.5393], ["Se", "4i", 0.4536, 0, 0.2282]], "relaxed_in": "r²SCAN+rVV10", "starting_structure": "a calculated one from the Alexandria database"}, "ground_state": {"method": "r²SCAN+rVV10", "program": "dft", "energy_above_hull_meV_per_atom": 18, "band_gap_eV": 0.66, "band_gap_with_spin_orbit_eV": 0.53, "magnetic_order": "none"}, "run_times": {"this_property": ["HSE06 single point with band energies, 2 runs (10 atoms): 23 s (15 k-points, bands at 2 k-points) and 37 s (48 k-points, bands at 7 k-points) on 16 vCPUs (Intel Xeon).", "HSE06+SOC single point with band energies (10 atoms, 15 k-points, bands at 2 k-points): 2.0 min on 16 vCPUs (Intel Xeon).", "Together these used 49 vCPU-minutes."]}}